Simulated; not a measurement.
{"formula": "Ca2Mg2GeSi", "space_group": "P4mm", "property": "point defect", "of": {"defect": "Si vacancy"}, "method": {"name": "HSE06 supercell at one k-point, with the atoms held where r²SCAN left them after a search in PBEsol, and corrected for its size", "program": "VASP 6.6.1, with our DFT code for the band gap and the permittivities, and pydefect 0.10.1 for the correction", "known_error": "Seven anion vacancies' levels were 0.5 eV from measured ones on average."}, "notes": ["Charges from +4 to +2 were calculated, in a supercell of 48 atoms whose images lie 11.4 Å apart. There, at one mean-value k-point, away from Γ, VASP relaxed five defect structures with PBEsol, and then, with r²SCAN, the best at each charge that the defect held. A relaxation stops, often at its first step in the second functional, once it is predicted to gain under 4 meV more in the first or 8 meV in the second, and that gain is counted. One that runs out of steps may have up to 50 meV left. The size correction (after Kumagai and Oba) uses a static permittivity of 23 to 27 by axis, from our DFT code's perturbation theory with r²SCAN. That functional gives this crystal a direct gap of only 0.32 eV, so the permittivity is a rough one, from a coarse k-mesh that avoids the points of high symmetry.", "VASP then ran HSE06 on one of the defect's structures and on the perfect cell, with the atoms held. Those are the states that were stable in r²SCAN or might become so, and the hybrid hasn't tested any other charge. The valence-band top is the perfect cell's highest level, moved by r²SCAN's step from its k-point to the true top, and the gap of 0.5 eV is HSE06's by our DFT code.", "A shallow level's depth isn't the hybrid's own, since the model takes its mass and permittivity from the study in r²SCAN."], "caution": "Some of these results are doubtful; see the notes after them.", "structure": {"cell": {"a": 4.391, "c": 7.295}, "sites": [["Ca", "1a", 0, 0, 0], ["Ca", "1b", 0.5, 0.5, 0.3086], ["Mg", "2c", 0.5, 0, 0.6554], ["Ge", "1a", 0, 0, 0.4214], ["Si", "1b", 0.5, 0.5, 0.8853]], "relaxed_in": "r²SCAN", "starting_structure": "a calculated one from the Open Quantum Materials Database"}, "values": {"host_band_gap_eV": 0.5, "stable_charges": [2, 1, 0], "further_charges_may_be_stable": true, "transition_levels": [{"charges": "+2/+1", "above_valence_band_eV": 0.45, "below_conduction_band_eV": 0.04, "kind": "shallow donor"}, {"charges": "+1/0", "above_valence_band_eV": 0.48, "below_conduction_band_eV": 0.01, "kind": "shallow donor"}]}, "ground_state": {"method": "r²SCAN", "program": "our DFT code", "energy_above_hull_meV_per_atom": 24, "magnetic_order": "none"}, "notes_on_the_results": {"notes": ["As the Fermi level rises through the gap, the defect's charge goes from +2 to +1, then 0. (+2/+1) is shallow: no supercell had that charge, and a hydrogen-like model with a calculated band mass of 0.52 free-electron masses binds it by roughly 0.044 eV. (+1/0) is shallow: no supercell had that charge, and a hydrogen-like model with a calculated band mass of 0.52 free-electron masses binds it by roughly 0.011 eV. No negative state was found to be stable in the gap.", "Counting from the valence-band top, the study from r²SCAN's energies, in the same gap, has (+2/+1) shallow, about 0.044 eV from the conduction-band bottom by a hydrogen-like model; (+1/0) shallow, about 0.011 eV from the conduction-band bottom by a hydrogen-like model.", "At a charge of +2, its 4 nearest Mg (at first 2.76 Å away) move about 0.05 Å outwards, and its 5 nearest Ca (at first 3.09 to 3.22 Å away) move about 0.15 Å outwards.", "No run was made at a charge of +1 and 0, so a deeper state there isn't ruled out. No run was made at a negative charge, since the search stops where PBEsol shows no level of the defect's own for more electrons, so such a state isn't ruled out.", "The remaining notes are on the crystal's structure and ground state.", "In r²SCAN, a gap as narrow as this crystal's is often half the real one, or less."]}, "run_times": {"this_property": ["Our DFT code, r²SCAN single point (6 atoms, 64 k-points): 7 s on 4 vCPUs (Intel Xeon).", "Our DFT code, HSE06 single point with band energies, 6 runs (6 atoms, 108 k-points): from 31 s (bands at 4 k-points) to 97 s (bands at 6 k-points) on 16 vCPUs, summing to 6.1 min.", "Our DFT code, r²SCAN single point with band energies (6 atoms, 128 k-points, bands at 4 k-points): 9 s on 4 vCPUs (Intel Xeon).", "Our DFT code, r²SCAN DFPT permittivity and Born charges with their ground state (6 atoms, 75 k-points): 3.2 min on 4 vCPUs (Intel Xeon).", "Our DFT code, r²SCAN DFPT Γ-point phonons with their ground state (6 atoms, 75 k-points): 10 min on 4 vCPUs (Intel Xeon).", "pydefect, finite-size charge corrections, 7 runs: 2 s each on 4 vCPUs, summing to 14 s.", "Its runs, timed or not, include those on the perfect crystal, and the semilocal search for the defect's structures."]}}